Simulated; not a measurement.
{"formula": "YScAu2", "space_group": "P4/mmm", "property": "optical response and colour of a metal", "method": {"name": "r²SCAN", "program": "dft", "known_error": "In our tests on 21 metals, its reflectance near 633 nm missed the measured one by 4 percentage points in the median, but by 19 to 28 in copper, TiN and AuAl₂, and in an earlier test by 38 in VN."}, "notes": ["The spectrum is that of independent particles, without local fields or spin–orbit coupling. The free electrons' damping isn't calculated, but taken as 0.1 eV. The transitions between bands are smeared by 0.1 eV, and their lifetimes, which would smooth peaks and dips, are left out.", "A reflectance is a flat surface's at normal incidence, and the colour is that of its mirror reflection in daylight. They and ε are means over polarisations. The film is free-standing and has that mean ε, and the sunlight is AM1.5G. The sphere is far smaller than the wavelength, and a value for a range is a mean over photon energy. The dip is the lowest clear local minimum from 390 to 750 nm, and its place is only rough.", "r²SCAN puts the filled d bands of Au too high, so any transitions from them begin too low, in a true metal by some tenths of an eV.", "The lowest plasmon is taken as the first energy at which ε₁ rises through zero with an ε₂ under 2, or under 5 if that zero is sharp. The strongest peak of energy loss can lie far higher. Over 8 eV ε₁ often grazes zero, so the plasmon can be many eV wide, and another zero could have counted. Its energy hasn't been tested against measurement."], "structure": {"cell": {"a": 3.463, "c": 7.049}, "sites": [["Y", "1a", 0, 0, 0], ["Sc", "1b", 0, 0, 0.5], ["Au", "2h", 0.5, 0.5, 0.2766]], "relaxed_in": "r²SCAN", "starting_structure": "a calculated one from the Alexandria database"}, "values": {"unscreened_plasma_energy_of_free_electrons_eV": 5.0, "least_unscreened_plasma_energy_over_polarisations_eV": 3.78, "polarisation_of_plasmon_and_onset": "across c", "lowest_plasmon_eV": 11.6, "interband_onset_eV": null, "reflectance_percent": {"450 nm": 28, "550 nm": 39, "633 nm": 52, "650 nm": 53}, "permittivity_at_633_nm": {"ε1": -4.1, "ε2": 7.9}, "dip_in_reflectance": {"wavelength_nm": 480, "reflectance_percent": 28}, "interband_ε2": {"0.5 eV": 76, "0.75 eV": 50, "1 eV": 23, "1.25 eV": 11, "1.5 eV": 7.2, "2 eV": 7.2, "3 eV": 7.4, "5 eV": 5.9}, "plasmonic_quality_−ε1/ε2_at_633_nm": 0.52, "colour_CIELAB": {"L*": 70, "a*": 10, "b*": 15, "C*": 18}, "sunlight_absorbed_by_an_opaque_piece_percent": 40, "daylight_through_a_10_nm_film_percent": 54, "width_of_hyperbolic_range_eV": 0.0, "absorption_of_a_small_sphere_in_water_um2_per_um3": {"400 to 700 nm": 27, "700 to 1350 nm": 8.1}, "mean_interband_ε2_from_800_to_2500_nm": 30}, "ground_state": {"method": "r²SCAN", "program": "dft", "energy_above_hull_meV_per_atom": 28, "magnetic_order": "none"}, "notes_on_the_results": {"notes": ["The free electrons' plasma energy is 5.00 eV (5.5 across c and 3.8 along c). The plasmon is given for light polarised across c, where the crystal conducts best. That polarisation's ε₁ first rises through zero at 2.33 eV, but with an ε₂ of 5.8 that is too damped to count as a plasmon. The lowest zero that is sharp, or has little loss, is the plasmon at 11.60 eV.", "Up to 8 eV, the mean ε₂ of the transitions between bands has local peaks of 9.4 at 3.5 eV and 11 at 5.8 eV. For light polarised across c, the ε₂ of the transitions between bands is already over 1 at 0.3 eV, the lowest energy that is looked at, so no onset is given. A clear window, in which it stays under 1 just above the plasmon, is looked for only where the plasmon lies under 5 eV.", "At 633 nm, depending on the polarisation, it reflects 50% across c and 56% along c, a contrast of 6 points.", "Between 0.5 and 5 eV, a small sphere of it in water absorbs with its most prominent peak at 4.76 eV, where its cross-section for each volume is 54 μm² per μm³ and ε is 0.43 + 6.0i for the polarisation that absorbs most. The sphere's plasmon needs ε₁ near −3.5 and a small ε₂.", "From 5.86 eV to 6.04 eV, ε₁ is negative for one polarisation and positive for another, and that is the widest of several such stretches. But to count as hyperbolic it has to be larger in size than ε₂ in both, and no such range is 0.05 eV wide. Within that stretch it comes nearest at 5.96 eV, where ε is −0.68 + 9.7i across c and 0.84 + 12i along c."]}, "run_times": {"this_property": ["r²SCAN single point with independent-particle optics (4 atoms, 648 k-points, 324-point k-mesh for the optics, 67 bands, k·p interpolation between the k-points): 30 s on 4 vCPUs (AMD EPYC)."]}}